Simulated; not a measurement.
{"formula": "NaZr2AsTe2", "space_group": "R-3m", "property": "electron–phonon coupling and superconductivity", "method": {"name": "Harmonic phonons and their coupling to the electrons by linear response in PBEsol, with spin–orbit coupling, and then the isotropic Eliashberg equations, with an assumed μ* of 0.13, the conventional value (arXiv:cond-mat/9604124), which we take at the phonons' root mean square energy", "program": "dft", "known_error": "In our tests on 11 heavy superconductors it gave 0.4 to 3.4 times the measured transition temperatures, and typically 0.8 times."}, "notes": ["The mesh of phonons stands for a supercell 14 Å wide. The electrons' smearing of 0.4 eV, with which the phonons were calculated, can hide a weak charge-density wave. For the sums over the Fermi surface, the phonons and their coupling were interpolated onto a much denser mesh.", "Our own script gets the gap at 0 K, which is Δ and not 2Δ, from the isotropic transition by Mitrović's fit, the coherence length from that gap, and the penetration depth from λ and the plasma energy, as means over directions for a crystal without defects.", "It's in PBEsol since we don't run r²SCAN's linear response with spin–orbit coupling."], "caution": "Some of these results are doubtful; see the notes after them.", "structure": {"cell": {"a": 4.007, "c": 32.237}, "sites": [["Na", "3a", 0, 0, 0], ["Zr", "6c", 0, 0, 0.1235], ["As", "3b", 0, 0, 0.5], ["Te", "6c", 0, 0, 0.2672]], "relaxed_in": "r²SCAN+rVV10", "starting_structure": "a calculated one from the Open Quantum Materials Database"}, "values": {"electron_phonon_coupling_lambda": 0.45, "lambda_by_the_element_that_moves": {"Na": 0.04, "Zr": 0.18, "As": 0.05, "Te": 0.17}, "three_lowest_branches_share_of_lambda_percent": 38, "most_strongly_coupled_share_of_the_zone_that_gives_half_of_lambda_percent": 29, "superconducting_temperature_K": 0.51, "superconducting_temperature_at_other_mu_star_K": {"0.10": 1.0, "0.16": 0.21}, "superconducting_temperature_anisotropic_K": 0.61, "superconducting_temperature_by_mcmillans_formula_K": 0.59, "superconducting_temperature_by_allen_and_dynes_formula_K": 0.6, "superconducting_gap_meV": 0.077, "london_penetration_depth_nm": 84, "coherence_length_nm": 900, "sommerfeld_coefficient_with_phonon_enhancement_mJ_per_K2_per_mol_of_formula_units": 6.7, "states_of_both_spins_at_fermi_level_per_eV_per_atom": 0.33, "plasma_energy_eV": 2.8, "root_mean_square_fermi_speed_1e6_m_per_s": 0.48, "coupling_weighted_logarithmic_mean_phonon_energy_meV": 13, "coupling_weighted_root_mean_square_phonon_energy_meV": 16, "lambda_times_mean_square_phonon_energy_meV2": 120, "phonon_energy_below_which_half_of_lambda_lies_meV": 12, "highest_phonon_energy_meV": 33}, "ground_state": {"method": "r²SCAN+rVV10", "program": "dft", "energy_above_hull_meV_per_atom": 0, "magnetic_order": "none"}, "notes_on_the_results": {"notes": ["The values aren't for the structure given, but for the one to which it relaxes again in PBEsol without dispersion forces or spin–orbit coupling, where its volume is 1.8% smaller and its cell's proportions change by 2%.", "The density of states is averaged over much less than 0.1 eV, and a mean over that range differs from it.", "The anisotropic transition temperature is from equations that let the gap vary over the Fermi surface, and follow the density of states away from the Fermi level. At a quarter of that temperature, the middle 90% of the states at the Fermi level have gaps of 0.060 to 0.108 meV, a spread of 56% of their mean. With a transition under 1 K, that spread is unsure, and isn't among the values.", "With an eighth of the points on the mesh for the Fermi surface, λ comes out 2% lower, and the transition within 0.1 K. The full mesh's density of states is within 3% of the converged one. The phonons' own mesh wasn't refined. At q = (0, 0, 1.5) and q = (0.5, 0, 0.5) in the reciprocal axes of the cell that is given, where a distortion would double the primitive cell, the phonons are merely interpolated, so an instability there could be missed."]}, "run_times": {"this_property": ["PBEsol single point, 2 runs (6 atoms): 3 s (100 k-points) and 10 s (722 k-points) on 4 vCPUs.", "PBEsol relaxation (6 atoms, 338 k-points, 6 steps): 15 s on 4 vCPUs (Intel Xeon).", "PBEsol+SOC DFPT electron–phonon coupling with its ground state, Boltzmann resistivity and Eliashberg equations (6 atoms, 128 k-points, 16-point q-mesh, 3,456-point fine k- and q-mesh): 13 min on 60 vCPUs (Intel Xeon).", "Together these used 13 vCPU-hours."]}}